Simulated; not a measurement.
{"formula": "SmCu3Mn4O12", "space_group": "Im-3", "property": "relaxed structure and formation energy", "method": {"name": "r²SCAN+U (U = 1.7 eV on Mn)", "program": "our DFT code", "known_error": "On oxides and halides with a U in our tests, it missed measured formation enthalpies by 0.03 eV per atom and volumes by 1% on average. Its competing phases and elements may have used any of our builds. Put on one zero, their energies agreed within 0.13 meV per atom in nine of ten, but about one magnetic run in fifty ended in another state."}, "notes": ["A learned potential took the relaxation's first steps, and DFT finished it. No distortion of lower symmetry was looked for, except any that an order of spins or orbitals brings, so the crystal may be unstable against one.", "The hull is built from a list of measured and predicted phases of these elements, in the same method. Most of those were relaxed by a learned potential and then loosely by DFT, which in a few left the potential's cell as it was.", "The energies of the metals with a U, and of O₂, F₂ and Cl₂, each have a shift that is fitted to measured formation enthalpies.", "The states at the Fermi level are averaged over about 0.1 eV.", "The formation energy is relative to rhombohedral Sm, fcc Cu, Mn's fitted energy and O₂'s fitted energy.", "Our list of phases has no other structure of this formula, so none was compared.", "Sm is calculated as trivalent, with its 4f electrons held in the core, so their moment and levels are left out. Its PAW file is pslibrary's, regenerated with an added f projector that was set by agreement with VASP.", "r²SCAN+U can choose the wrong magnetic order, or give one to a crystal that really has none."], "caution": "Some of these results are doubtful; see the notes after them.", "values": {"formation_energy_eV_per_atom": -1.864, "energy_above_hull_meV_per_atom": 2, "band_gap_eV": 0.0, "states_at_fermi_level_per_eV_per_atom": 0.17, "unenhanced_sommerfeld_coefficient_mJ_per_K2_per_mol_of_atoms": 0.4, "density_g_per_cm3": 6.49, "volume_Å3_per_atom": 9.64, "magnetic_order_without_4f_moments": "ferrimagnetic", "kind_of_order_is_decided_in_this_method": true, "net_moment_without_4f_moments_μB_per_formula_unit": 10.0, "dimensions_of_bonding": 3, "is_polar": false, "nearest_neighbours_Å": {"Mn–O": 1.93, "Cu–O": 1.95, "Sm–O": 2.54}, "neighbours": {"Sm": "12 O at 2.54 Å [SmO₁₂ icosahedron]", "Cu": "8 O (4 at 1.95 and 4 at 2.76 Å) [CuO₄ square, angles 83 to 97°; 4 more O at 3.20 Å]", "Mn": "6 O at 1.93 Å [MnO₆ octahedron]", "O": "2 Mn at 1.93 Å, 2 Cu at 1.95 and 2.76 Å and 1 Sm at 2.54 Å"}, "shortest_distances_of_other_pairs_Å": {"Sm–Mn": 3.15, "Cu–Mn": 3.15, "Sm–Cu": 3.64, "Cu–Cu": 3.64, "Mn–Mn": 3.64}, "lowest_mixture_of_other_formulas": [{"formula": "SmMn2O5", "space_group": "Pbam", "share_of_atoms": 0.4, "formation_energy_eV_per_atom": -2.655, "structure_is_from": "the Materials Project"}, {"formula": "CuO", "space_group": "C2/c", "share_of_atoms": 0.3, "formation_energy_eV_per_atom": -0.845, "structure_is_from": "the Materials Project"}, {"formula": "MnO2", "space_group": "P4_2/mnm", "share_of_atoms": 0.3, "formation_energy_eV_per_atom": -1.836, "structure_is_from": "the Materials Project"}], "energy_above_that_mixture_meV_per_atom": 2}, "structure": {"cell": {"a": 7.278}, "sites": [["Sm", "2a", 0, 0, 0], ["Cu", "6b", 0, 0.5, 0.5], ["Mn", "8c", 0.25, 0.25, 0.25], ["O", "24g", 0, 0.1785, 0.2996]], "relaxed_in": "r²SCAN+U (U = 1.7 eV on Mn)", "before_relaxation": {"source": "a calculated one from the Materials Project", "space_group": "Im-3", "cell": {"a": 7.438}, "sites": [["Sm", "2a", 0, 0, 0], ["Cu", "6b", 0, 0.5, 0.5], ["Mn", "8c", 0.25, 0.25, 0.25], ["O", "24g", 0, 0.1703, 0.3045]]}}, "notes_on_the_results": {"notes": ["Through its 12 O, Sm shares faces with 8 Mn, edges with 6 Cu, and corners with 12 Cu. Through its 8 O, Cu shares edges with 2 Sm, 4 Cu and 8 Mn, and corners with 4 Sm. Through its 6 O, Mn shares faces with 2 Sm, edges with 6 Cu, and corners with 6 Mn (Mn–O–Mn 142°).", "The relaxed crystal is itself among the listed phases, one from the Materials Project, and the Materials Project or the COD lists a sample in its space group.", "Holding 4f in the core leaves false steps in formation energy from one lanthanide to the next. In our tests against measurement, and relative to La₂O₃, the sesquioxides in plain r²SCAN are bound too weakly by 0.4 eV for each Pr, 0.25 for Nd and 0.1 for Sm, and too strongly by up to 0.1 for Tb to Er and 0.2 for Tm. Gd's and Lu's, with 4f in the valence, are 0.15 and 0.2 too weak on that scale. The steps are smaller in alloys. The energy above the hull mostly cancels these steps. r²SCAN binds monovalent Cu in oxides too weakly against divalent Cu and the metal, by about 0.1 eV for each Cu atom in our test against measurement. So it makes Cu₂O unstable against CuO and Cu, though the real one is stable. A frozen 4f shell overstates the lanthanides' contraction.", "Occupations of the d shells' natural orbitals, out of 1 for each spin, with U = 1.7 eV on Mn: Mn, majority 0.99 × 3, 0.57 × 2 and minority 0.27 × 2, 0.13, 0.11 × 2.", "The electrons with a U may settle in several states, and this is the lowest that a search found in this cell.", "The crystal comes out as a metal with its U, which suits insulators: a U favours moments, and an order of charges or orbitals that would open a gap can be missed."]}, "run_times": {"relaxation_and_ground_state": ["The learned potential PET-OMat, first guess at the structure, which DFT may not use (20 atoms): 8 s on 4 vCPUs (AMD EPYC).", "Our DFT code, r²SCAN+U single point, 12 runs (20 atoms, spin-polarised): from 9 s (3×3×3 k-mesh, light settings) to 56 s (4×4×4 k-mesh) on 4 vCPUs (AMD EPYC), summing to 4.0 min.", "Our DFT code, r²SCAN+U single point, 14 runs (spin-polarised): from 13 s (20 atoms, 6×6×6 k-mesh, light settings) to 68 s (40 atoms, 108 k-points, light settings) on 16 vCPUs (AMD EPYC), summing to 7.0 min.", "Our DFT code, r²SCAN+U search for the lowest filling of the orbitals, 2 runs (20 atoms, 3×3×3 k-mesh, spin-polarised, light settings): 11 to 23 s each on 4 vCPUs (AMD EPYC).", "Our DFT code, r²SCAN+U single point, 2 runs (20 atoms, 4×4×4 k-mesh, spin-polarised): 39 to 58 s each on 4 vCPUs (AMD EPYC).", "Our DFT code, r²SCAN+U relaxation, 2 runs (20 atoms, 6×6×6 k-mesh, spin-polarised): 20 s (5 steps) and 22 s (6 steps) on 16 vCPUs (AMD EPYC).", "Our DFT code, r²SCAN+U single point with band energies, 3 runs (20 atoms, 8×8×8 k-mesh, spin-polarised): from 13 s (bands at 14 k-points) to 24 s (bands at 90 k-points) on 16 vCPUs (AMD EPYC), summing to 52 s.", "Together these used 2.7 vCPU-hours."]}}